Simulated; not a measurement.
{"formula": "Eu4Ir", "space_group": "I4_1/amd", "property": "Mössbauer parameters", "of": {"nucleus": "193Ir"}, "method": {"name": "r²SCAN", "program": "dft", "known_error": "These runs use the DFT code's usual PAW data, as the ground state did."}, "notes": ["The hyperfine field rests on the calculated magnetic order, leaves out its orbital and dipolar parts, which can be as large, and isn't given as a value. It has hardly been tested at this nucleus, and may be several times off.", "Spin–orbit coupling is left out, which can move the gradients at and beside Eu and Ir. In our tests it moved some heavy elements' by next to nothing, and Bi's in Bi₂Se₃ by over half.", "The gradients are those of the magnetic state, whose order, uneven filling of the orbitals or slight distortion can give a site a gradient or an asymmetry that the structure's symmetry forbids.", "The remaining notes are on the crystal's structure and ground state.", "r²SCAN puts Eu's filled 4f levels too high, which narrows the gap of a compound of divalent Eu or closes it, and its volume can be 5% too small.", "r²SCAN can choose the wrong magnetic order in a metal."], "caution": "The crystal's structure or ground state is in some doubt; see the notes after the results.", "values": {"sites": {"Ir": {"isomer_shift_mm_per_s": 2.98, "quadrupole_splitting_mm_per_s": -2.53, "Vzz_1e21_V_per_m2": -16.4, "asymmetry": 0, "Vzz_axis": "along c", "contact_hyperfine_field_T": null}}}, "structure": {"origin_choice": 2, "cell": {"a": 9.083, "c": 8.394}, "sites": [["Eu", "16h", 0, 0.0567, 0.197], ["Ir", "4a", 0, 0.75, 0.125]], "relaxed_in": "r²SCAN", "starting_structure": "a measured one from the Crystallography Open Database"}, "ground_state": {"method": "r²SCAN", "program": "dft", "energy_above_hull_meV_per_atom": 0, "magnetic_order": "ferromagnetic"}, "notes_on_the_results": {"notes": ["The parameters are for atoms at rest. Velocities are for the γ ray of 73 keV. The splitting has the sign of eQVzz, for the ground level's tabulated quadrupole moment Q of +751 mb (Stone, IAEA, INDC(NDS)-0833, 2021).", "At Ir the calculation gives a contact hyperfine field of −110.5 T, counted as positive along the crystal's net spin moment.", "By Löwdin's projections in the DFT code, Ir's d orbitals hold 8.17 electrons, and dxy + dx²−y² − (dxz + dyz)/2 − dz² is −0.06, with z along the axis of Vzz. These counts move charge from anions to cations, so they compare only between sites with like neighbours, and to about 0.03 electron. A positive imbalance makes Vzz more positive, but uneven p orbitals, which aren't counted, often outweigh it.", "The isomer shift is against Ir metal, from the density at the nucleus by a straight line that is fitted to the measured shifts of 7 sites. So few sites make the known error itself unsure, and five of them are complex ions, which we calculated in salts of our own choice.", "The remaining notes are on the crystal's structure and ground state.", "Its volume ends 7% smaller than in the measured structure from which it began, which is beyond the usual error."]}, "run_times": {"this_property": ["r²SCAN single point with electric field gradients (10 atoms, 1,215 k-points, spin-polarised): 2.0 min on 16 vCPUs (Intel Xeon).", "r²SCAN single point with electric field gradients on a coarser k-mesh as a check (10 atoms, 576 k-points, spin-polarised): 8.2 min on 4 vCPUs (Intel Xeon).", "r²SCAN single point (10 atoms, 256 k-points, spin-polarised): 56 s on 16 vCPUs (AMD EPYC).", "Together these used 80 vCPU-minutes."]}}